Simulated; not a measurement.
{"formula": "Mg5Ga2Bi", "space_group": "I4/mcm", "property": "plasma frequency and Fermi velocity", "method": {"name": "r²SCAN", "program": "The DFT code and BoltzTraP2 26.3.1", "known_error": "In our tests on 28 metals, its plasma frequencies missed the measured ones by 13% in the median and were mostly too high, most of all in the magnets Fe and FeSn, at 1.7 and 2.6 times the measured."}, "notes": ["BoltzTraP2 interpolated the bands from 2555 irreducible k-points. The sums over the Fermi surface are at 300 K, without spin–orbit coupling. The plasma frequency is Drude's, unscreened. All electrons are taken to have one mean free path λ, which isn't calculated. Correlations that make electrons heavier are left out."], "values": {"plasma_frequency_eV": 4.07, "rms_fermi_velocity_1e5_m_per_s": 5.7, "resistivity_times_mean_free_path_1e-16_ohm_m2": 18.6, "lowest_plasma_frequency_eV": 3.49, "highest_plasma_frequency_eV": 4.33, "resistivity_times_mean_free_path_along_best_axis_1e-16_ohm_m2": 16.8, "resistivity_times_mean_free_path_along_worst_axis_1e-16_ohm_m2": 23.5}, "structure": {"cell": {"a": 7.083, "c": 14.273}, "sites": [["Mg", "4c", 0, 0, 0], ["Mg", "16l", 0.169, 0.669, 0.1326], ["Ga", "8h", 0.3701, 0.8701, 0], ["Bi", "4a", 0, 0, 0.25]], "relaxed_in": "r²SCAN", "starting_structure": "a calculated one from the Alexandria database"}, "ground_state": {"method": "r²SCAN", "program": "dft", "energy_above_hull_meV_per_atom": 75, "magnetic_order": "none"}, "notes_on_the_results": {"notes": ["The plasma frequency is 4.33 eV in the ab plane and 3.49 along c, with a root mean square of 4.07. On their own k-mesh, these sums have 0.44 states per eV and atom at the Fermi level.", "The resistivity times λ is 16.8 × 10⁻¹⁶ Ω m² in the ab plane and 23.5 along c, with a harmonic mean of 18.6."]}, "run_times": {"this_property": ["r²SCAN single point with band energies, 12 runs (16 atoms, 147 k-points): from 8 s (bands at 27 k-points) to 59 s (bands at 1,277 k-points) on 16 vCPUs (AMD EPYC), summing to 6.2 min.", "BoltzTraP2, band interpolation and Boltzmann transport, 6 runs (16 atoms, 6 bands): from 4 s (27 irreducible k-points) to 44 s (2,555 irreducible k-points) on 4 vCPUs (Intel Xeon), summing to 74 s.", "Together these used 1.7 vCPU-hours."]}}